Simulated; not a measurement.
{"formula": "Ga2CrSbO8", "space_group": "Cmmm", "property": "orbital make-up of the electronic states", "method": {"name": "r²SCAN+U (U = 1 eV on Cr), with Löwdin's projections of the states", "program": "our DFT code", "known_error": "In our tests on eleven compounds of Cr to Ni, VASP's U, which acts on other orbitals than our DFT code's, gave the d states 1 to 9 points more of the valence edge, in one made the lowest empty state another band's, and moved the d states' centre up by up to 0.4 eV and the anion's p down by up to 0.6 in the five where those were compared, while another choice of orbitals often changes a share by 10 to 60% of itself."}, "notes": ["Our DFT code projects the states on free atoms' orbitals, made orthogonal by Löwdin's method, and our own script averages over energy, so counts and shares are approximate.", "A shell's centre is the mean energy of the middle 80% of its filled states, over all its element's atoms, and its marks are the means around their 10% and 90% points. Its count includes its share of the bonds, so a formally empty shell has one too.", "What a shell has below the lowest energy that is counted, as in the 2s bands of N, O and F, is left out, so its count can be short.", "Energies are from the valence-band top, and states are counted down to −12 eV, or −17 for Ga 4s and Sb 5s. A shell may have gaps between its marks, so its centre is a mean and needn't be a level. Weight in a distant band can pull a mark far out, and the centre too.", "The U lowers the filled states of the shell that it acts on and raises the empty ones, so these figures depend on its size.", "The shares of the highest filled and the lowest empty state are means over any states that are degenerate with them. Those within 0.3 eV can differ, since a flatter band nearby can outweigh that state.", "The rest of the states lies in shells that aren't named, such as most elements' outer s, or in no orbital, as between the atoms. Most metals' empty p shells aren't projected on, so their neighbours' counts and shares take in part of that weight.", "These states are calculated without spin–orbit coupling, which would split Sb 5p.", "The remaining notes are on the crystal's structure and ground state.", "r²SCAN+U can choose the wrong magnetic order, or give one to a crystal that really has none."], "caution": "The crystal's structure or ground state is in some doubt; see the notes after the results.", "values": {"filled_shells": {"Ga 4s": {"electrons_per_atom": 0.5, "centre_eV": -6.33, "lower_mark_eV": -7.8, "upper_mark_eV": -3.5}, "Ga 4p": {"electrons_per_atom": 0.7, "centre_eV": -4.26, "lower_mark_eV": -6.3, "upper_mark_eV": -2.1}, "Cr 3d": {"electrons_per_atom": 3.9, "centre_eV": -3.71, "lower_mark_eV": -6.0, "upper_mark_eV": -1.4}, "Sb 5s": {"electrons_per_atom": 0.7, "centre_eV": -8.36, "lower_mark_eV": -9.6, "upper_mark_eV": -4.9}, "Sb 5p": {"electrons_per_atom": 1.0, "centre_eV": -5.08, "lower_mark_eV": -6.8, "upper_mark_eV": -2.8}, "O 2p": {"electrons_per_atom": 4.9, "centre_eV": -2.96, "lower_mark_eV": -6.1, "upper_mark_eV": -0.9}}, "shares_within_0.3_eV_of_the_valence_band_top_percent": {"O 2p": 97, "Cr 3d": 2, "the rest": 1}, "shares_within_0.3_eV_of_the_conduction_band_bottom_percent": {"Cr 3d": 55, "O 2p": 38, "Ga 4p": 2, "Ga 4s": 1, "Sb 5p": 1, "the rest": 3}, "shares_of_the_highest_filled_state_percent": {"O 2p": 97, "Cr 3d": 3}, "shares_of_the_lowest_empty_state_percent": {"Cr 3d": 59, "O 2p": 32, "Ga 4p": 4, "Ga 4s": 1, "Sb 5p": 1, "the rest": 3}}, "structure": {"cell": {"a": 6.294, "b": 6.465, "c": 5.997}, "sites": [["Ga", "4k", 0, 0, 0.2461], ["Cr", "2b", 0.5, 0, 0], ["Sb", "2c", 0.5, 0, 0.5], ["O", "4g", 0.2104, 0, 0], ["O", "4h", 0.1927, 0, 0.5], ["O", "8n", 0, 0.3068, 0.2389]], "relaxed_in": "r²SCAN+U (U = 1 eV on Cr)", "starting_structure": "a calculated one from the Alexandria database"}, "ground_state": {"method": "r²SCAN+U", "program": "our DFT code", "energy_above_hull_meV_per_atom": 70, "magnetic_order": "antiferromagnetic"}, "notes_on_the_results": {"notes": ["The remaining notes are on the crystal's structure and ground state.", "The electrons with a U may settle in several states, and this is the lowest that a search found in this cell.", "In our tests on oxides of tetravalent or pentavalent Cr, so narrow a gap in r²SCAN with a U was typically a quarter of HSE06's. So it may be several times too narrow, though the only one that we could set against measurement was too wide."]}, "run_times": {"this_property": ["Our DFT code, r²SCAN+U single point with density of states (24 atoms, 147 k-points, 720-point k-mesh for the density of states, spin-polarised): 47 s on 16 vCPUs (AMD EPYC)."]}}